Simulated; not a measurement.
{"formula": "K2TlCrI6", "space_group": "R-3", "property": "magnetic ground state among collinear orders", "method": {"name": "r²SCAN+U+rVV10 (U = 1 eV on Cr)", "program": "dft", "known_error": "On oxides and halides with a U in our tests, it told rightly whether a magnet has a net moment or is an antiferromagnet in 158 of 184, missed measured ordered moments by 0.3 μB on average, and gave an order to 10 of 11 that really have none. Its competing phases and elements may have used any of our builds. Put on one zero, their energies agreed within 0.13 meV per atom in nine of ten, but about one magnetic run in fifty ended in another state."}, "notes": ["The moments are spins alone, and a site's is that within a sphere whose radius is about 0.4 of its atom's shortest bond.", "The values with spin–orbit coupling rest on a further run, with no atom moved and the spins started along c. All the others leave it out.", "In our tests on five chlorides and bromides, the gap in r²SCAN with a U was up to 1.5 eV too narrow.", "With spin–orbit coupling a gap in r²SCAN+U+rVV10 is usually too narrow, so it needn't be nearer the real one than the gap without."], "caution": "Some of these results are doubtful; see the notes after them.", "structure": {"cell": {"a": 8.563, "c": 19.184}, "sites": [["K", "6c", 0, 0, 0.2654], ["Tl", "3a", 0, 0, 0], ["Cr", "3b", 0, 0, 0.5], ["I", "18f", 0.0469, 0.4297, 0.2489]], "relaxed_in": "r²SCAN+U+rVV10 (U = 1 eV on Cr)", "starting_structure": "a calculated one from the Alexandria database"}, "values": {"magnetic_order": "antiferromagnetic", "kind_of_order_is_decided_in_this_method": true, "net_moment_μB_per_formula_unit": 0.0, "site_moments_μB": {"Cr": [3.24, -3.24], "I": [0.05, -0.05]}, "with_spin_orbit": {"sizes_of_spin_moments_μB": {"Cr": 3.26}}, "without_it_on_the_same_k_points": {"sizes_of_spin_moments_μB": {"Cr": 3.24}}, "list_of_orders": [{"order": "the ground state's order (spins opposed in 1/3 of the Cr–Cr pairs at 8.08 Å)", "energy_meV_per_magnetic_atom": -7.7}, {"order": "spins opposed in all of the Cr–Cr pairs at 8.08 Å", "energy_meV_per_magnetic_atom": -3.5}, {"order": "spins opposed in 2/3 of the Cr–Cr pairs at 8.08 Å", "energy_meV_per_magnetic_atom": -0.2}, {"order": "parallel spins", "energy_meV_per_magnetic_atom": 0}]}, "ground_state": {"method": "r²SCAN+U+rVV10", "program": "dft", "energy_above_hull_meV_per_atom": 59}, "notes_on_the_results": {"notes": ["By their coarse meshes of k-points, the list's energies can be several meV off.", "The crystal's relaxation moved far from the starting structure.", "The crystal's relaxation began in space group R3 with 10 atoms in the primitive cell, and ended within 0.03 Å of the higher symmetry of space group R-3.", "Spins are opposed in 1/3 of the Cr–Cr pairs at 8.08 Å and in 2/3 at 8.56 Å. The spins form alternating (101) layers, 6.9 Å apart. With its spins parallel, the net moment is 3.00 μB per formula unit, which counts the spin outside the spheres too.", "This is the lowest state found from eight collinear starts. The list's distances and energies, per Cr, are from rougher runs with fewer k-points, on the structure relaxed from parallel spins. With the two compared states relaxed and with the full k-points, this state lies 5.1 meV per Cr below parallel spins.", "The ground state's band edges weren't searched for again with spin–orbit coupling, so its gap with that may be too wide."]}}